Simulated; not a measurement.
{"formula": "BaSrAs6", "space_group": "Cm", "property": "Seebeck coefficient against doping and temperature", "of": {"carriers": "electrons"}, "method": {"name": "Boltzmann equation at a constant relaxation time, on HSE06's bands with spin–orbit coupling, as our own script fitted them to its levels and r²SCAN's", "program": "The DFT code and BoltzTraP2 26.3.1", "known_error": "In our tests on five undoped semimetals at 300 K, it had the wrong sign in two, and missed the measured coefficients by 8 to 79 μV/K, while it gave another, Fe₂VAl, a false gap of about 1 eV. In later tests with the DFT code on ScAs and WSi₂, whose bands overlap by over 1 eV, it had the right signs, and missed their small coefficients by up to 7 μV/K. Our only test on a doped crystal whose bands overlap by over 0.1 eV in r²SCAN was Cu₃SbSe₄, which is really a semiconductor, and there it missed measured coefficients by up to 370 μV/K."}, "notes": ["BoltzTraP2 interpolated the bands from 724 k-points that symmetry leaves distinct, and misses further points near the edges by about 3 meV.", "Each mass is that of one parabolic band with as many electrons and the same conductivity or Seebeck coefficient. Those are of the electrons alone, and count the undoped crystal's own among them.", "The values without an axis are for grains of all orientations side by side. In so low a symmetry the axes are the conductivity's principal ones, which are found anew at each doping and temperature.", "While one sign of carrier conducts, the coefficient depends on how the relaxation time changes with energy, and not on its length. The second set of values has scattering in proportion to the density of states, which in doped crystals missed measurements by more, nearly always falling short, and sometimes had the wrong sign.", "Doping only moves the Fermi level in the static crystal's bands, which is crude at 10²¹ per cm³. Phonon drag and polarons are left out, and whether the crystal can be so doped or so heated isn't calculated."], "caution": "Some of these results are doubtful; see the notes after them.", "structure": {"cell": {"a": 9.909, "b": 7.727, "c": 5.959, "beta": 112.95}, "sites": [["Ba", "2a", 0, 0, 0], ["Sr", "2a", 0.3268, 0, 0.6703], ["As", "2a", 0.664, 0, 0.1252], ["As", "2a", 0.6623, 0, 0.5406], ["As", "4b", 0.0244, 0.2366, 0.5279], ["As", "4b", 0.3027, 0.2302, 0.152]], "relaxed_in": "r²SCAN+rVV10", "starting_structure": "a calculated one from the Open Quantum Materials Database"}, "values": {"net_doping_per_cm3": [1e+18, 1e+19, 1e+20, 1e+21], "seebeck_coefficient_microvolt_per_K": {"300 K": [23, -156, -95, -36], "600 K": [6, -35, -137, -64], "900 K": [-7, -23, -126, -89]}, "seebeck_coefficient_with_scattering_by_density_of_states_microvolt_per_K": {"300 K": [55, -18, -76, 18], "600 K": [10, -9, -90, 17], "900 K": [5, -4, -64, 3]}, "seebeck_coefficient_by_axis_microvolt_per_K": {"best conducting": {"300 K": [66, -128, -89, -45], "600 K": [54, 14, -128, -75], "900 K": [37, 20, -106, -98]}, "second": {"300 K": [-77, -200, -95, -28], "600 K": [-28, -89, -145, -59], "900 K": [-14, -40, -159, -90]}, "third": {"300 K": [2, -173, -110, -17], "600 K": [-142, -134, -147, -34], "900 K": [-175, -165, -130, -53]}}, "conductivity_over_relaxation_time_1e18_per_ohm_m_s": {"300 K": [0.91, 1.3, 9.3, 67], "600 K": [4.0, 4.1, 9.7, 66], "900 K": [8.2, 8.2, 11, 64]}, "conductivity_over_relaxation_time_by_axis_1e18_per_ohm_m_s": {"best conducting": {"300 K": [1.7, 2.1, 14, 110], "600 K": [7.4, 7.2, 14, 110], "900 K": [15, 15, 18, 110]}, "second": {"300 K": [0.64, 1.1, 9.1, 56], "600 K": [3.0, 3.1, 9.3, 56], "900 K": [6.1, 6.2, 10, 56]}, "third": {"300 K": [0.39, 0.51, 5.0, 32], "600 K": [1.7, 1.9, 5.4, 31], "900 K": [3.6, 3.8, 6.3, 29]}}, "undoped_seebeck_coefficient_microvolt_per_K": {"300 K": 54, "600 K": 11, "900 K": -5}, "undoped_seebeck_coefficient_with_scattering_by_density_of_states_microvolt_per_K": {"300 K": 60, "600 K": 12, "900 K": 6}, "undoped_seebeck_coefficient_by_axis_microvolt_per_K": {"best conducting": {"300 K": 95, "600 K": 59, "900 K": 38}, "second": {"300 K": -36, "600 K": -21, "900 K": -12}, "third": {"300 K": 16, "600 K": -142, "900 K": -176}}, "undoped_conductivity_over_relaxation_time_1e18_per_ohm_m_s": {"300 K": 0.91, "600 K": 4.0, "900 K": 8.2}, "undoped_conductivity_over_relaxation_time_by_axis_1e18_per_ohm_m_s": {"best conducting": {"300 K": 1.7, "600 K": 7.4, "900 K": 15}, "second": {"300 K": 0.62, "600 K": 2.9, "900 K": 6.1}, "third": {"300 K": 0.4, "600 K": 1.7, "900 K": 3.5}}, "undoped_carriers_of_each_sign_per_cm3": {"300 K": 3.6e+18, "600 K": 2e+19, "900 K": 4.5e+19}, "fermi_level_above_the_conduction_band_bottom_eV": {"300 K": [-0.02, 0.01, 0.11, 0.44], "600 K": [-0.02, -0.01, 0.09, 0.42], "900 K": [-0.02, -0.01, 0.07, 0.4]}, "conductivity_mass_in_electron_masses": {"300 K": [0.28, 0.29, 0.3, 0.42], "600 K": [0.3, 0.3, 0.31, 0.43], "900 K": [0.32, 0.32, 0.33, 0.44]}, "seebeck_mass_in_electron_masses": {"300 K": [0.68, 0.7, 0.73, 1.2], "600 K": [0.7, 0.7, 0.69, 1.1], "900 K": [0.71, 0.71, 0.71, 1.1]}, "highest_power_factor_over_relaxation_time_1e10_W_per_m_K2_s": {"300 K": 8.9, "600 K": 27, "900 K": 51}, "doping_at_that_power_factor_per_cm3": {"300 K": 7e+19, "600 K": 1e+21, "900 K": 1e+21}, "seebeck_coefficient_at_that_power_factor_microvolt_per_K": {"300 K": -120, "600 K": -64, "900 K": -89}, "with_a_coefficient_of_at_least_100_microvolt_per_K": {"highest_power_factor_over_relaxation_time_1e10_W_per_m_K2_s": {"600 K": 20, "900 K": 44}, "doping_at_that_power_factor_per_cm3": {"600 K": 2e+20, "900 K": 6e+20}, "seebeck_coefficient_at_that_power_factor_microvolt_per_K": {"600 K": -115, "900 K": -101}}, "gap_of_these_bands_eV": 0.03}, "ground_state": {"method": "r²SCAN+rVV10", "program": "dft", "energy_above_hull_meV_per_atom": 8, "magnetic_order": "none"}, "notes_on_the_results": {"notes": ["The bands are r²SCAN's, corrected by a fit to HSE06's own levels at 52 k-points. Near the edges the fit misses a point that is left out of it by about 19 meV, on average.", "The bands have a gap of 0.03 eV, against an overlap of 0.20 eV in r²SCAN with spin–orbit coupling. A narrow gap or an overlap can change much with the method, and these results with it. HSE06 was made self-consistent on a thin k-mesh, which can widen a narrow gap by about 0.05 eV.", "Within 0.3 eV of their bottom, the conduction bands have minima at a point near k = (0.87, 0, 0.11) (2 valleys), at a point near k = (0.13, 0, 0.46) (2 valleys, in one spin–orbit branch, 0.05 eV higher) and at a point near k = (0.13, 0, −0.53) (one valley, in one spin–orbit branch, 0.05 eV higher). Here k is in the reciprocal axes of the conventional cell. Valleys with a barrier of under 15 meV between them count as one. Where the coupling parts the spins, a valley that is named for a point may lie beside it.", "If the real crystal has a gap, even HSE06 may leave it too narrow or closed, since the structure was relaxed without one, which can move the bonds that set it.", "The undoped crystal's own electrons and holes change the coefficient by 10 μV/K or more up to 10¹⁹ per cm³ at 300 K, up to 10²⁰ at 600 K and up to 10²⁰ at 900 K, and the second set's often at heavier doping and lower temperature too. Those values, of which some even have their sign reversed, hang on the gap, and on giving electrons and holes the same relaxation time.", "The undoped values hang on the gap, and the coefficient above all on the assumption that electrons and holes have the same relaxation time. At 900 K the two sets disagree even in its sign, so the bands alone don't settle it.", "The highest power factor is sought among the dopings of 10¹⁷ to 10²¹ per cm³ that give the coefficient the carriers' own sign, and leave the Fermi level within 0.5 eV of the gap. At 600 and 900 K it is still rising at one of those limits. At 600 and 900 K its coefficient is under 100 μV/K in size, so the carriers' own conduction of heat would leave a poor thermoelectric."]}, "run_times": {"this_property": ["r²SCAN single point (8 atoms, 48 k-points): 10 s on 4 vCPUs (AMD EPYC).", "r²SCAN single point (8 atoms, 441 k-points): 16 s on 16 vCPUs (AMD EPYC).", "r²SCAN single point with band energies (8 atoms, 245 k-points, bands at 303 k-points): 28 s on 16 vCPUs (AMD EPYC).", "r²SCAN single point with band energies, 2 runs (8 atoms, 245 k-points): 31 s (bands at 32 k-points) and 31 s (bands at 41 k-points) on 4 vCPUs (AMD EPYC).", "r²SCAN+SOC single point with band energies, 11 runs (8 atoms, 288 k-points): from 28 s (bands at 10 k-points) to 80 s (bands at 128 k-points) on 16 vCPUs (AMD EPYC), summing to 10 min.", "Gaussian-process model of a hybrid's correction to the bands, 4 runs: 2 to 3 s each on 4 vCPUs (Intel Xeon), summing to 11 s.", "HSE06+SOC single point with band energies, 3 runs (8 atoms, 3×3×3 k-mesh, light settings): from 81 s (bands at 12 k-points) to 2.7 min (bands at 18 k-points) on 16 vCPUs (AMD EPYC), summing to 6.0 min.", "BoltzTraP2, band interpolation and Boltzmann transport (8 atoms, 8 bands, 724 irreducible k-points): 26 s on 4 vCPUs (Intel Xeon).", "BoltzTraP2, band interpolation and search for valleys (8 atoms, 8 bands, 724 irreducible k-points): 31 s on 4 vCPUs (AMD EPYC).", "Together these used 4.6 vCPU-hours."]}}